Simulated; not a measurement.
{"formula": "CoMnPtO6", "space_group": "P-31c", "property": "relaxed structure and formation energy", "method": {"name": "r²SCAN+U (U = 2.3 eV on Co and 1.7 eV on Mn)", "program": "our DFT code", "known_error": "On oxides and halides with a U in our tests, it missed measured formation enthalpies by 0.03 eV per atom and volumes by 1% on average. Its competing phases and elements may have used any of our builds. Put on one zero, their energies agreed within 0.13 meV per atom in nine of ten, but about one magnetic run in fifty ended in another state."}, "notes": ["A learned potential took the relaxation's first steps, and DFT finished it. No distortion of lower symmetry was looked for, except any that an order of spins or orbitals brings, so the crystal may be unstable against one.", "The values with spin–orbit coupling rest on a further run, with no atom moved and the spins started along c. All the others leave it out. In our tests on six compounds, our DFT code and VASP differed by 0.01 eV per atom on average in the coupling's effect on the formation energy.", "The hull is built from a list of measured and predicted phases of these elements, in the same method. Most of those were relaxed by a learned potential and then loosely by DFT, which in a few left the potential's cell as it was.", "The energies of the metals with a U, and of O₂, F₂ and Cl₂, each have a shift that is fitted to measured formation enthalpies.", "The states at the Fermi level are averaged over about 0.1 eV.", "The formation energy is relative to Co's fitted energy, Mn's fitted energy, fcc Pt and O₂'s fitted energy.", "Our list of phases has no other structure of this formula, so none was compared.", "r²SCAN+U can choose the wrong magnetic order, or give one to a crystal that really has none."], "caution": "Some of these results are doubtful; see the notes after them.", "values": {"formation_energy_eV_per_atom": -1.059, "energy_above_hull_meV_per_atom": 134, "band_gap_eV": 0.0, "states_at_fermi_level_per_eV_per_atom": 0.36, "unenhanced_sommerfeld_coefficient_mJ_per_K2_per_mol_of_atoms": 0.86, "density_g_per_cm3": 7.92, "volume_Å3_per_atom": 9.43, "magnetic_order": "ferromagnetic", "kind_of_order_is_decided_in_this_method": true, "net_moment_μB_per_formula_unit": 2.0, "formation_energy_with_spin_orbit_eV_per_atom": -1.072, "band_gap_with_spin_orbit_eV": 0.0, "states_at_fermi_level_with_spin_orbit_per_eV_per_atom": 0.37, "dimensions_of_bonding": 3, "is_polar": false, "nearest_neighbours_Å": {"Co–O": 1.88, "Mn–O": 1.93, "Pt–O": 1.97}, "neighbours": {"Co": "6 O at 1.88 Å [CoO₆ octahedron]", "Mn": "6 O at 1.93 Å [MnO₆ octahedron, angles 85 to 95°]", "Pt": "6 O at 1.97 Å [PtO₆ octahedron, angles 84 to 94°]", "O": "1 Co at 1.88 Å, 1 Mn at 1.93 Å and 1 Pt at 1.97 Å"}, "shortest_distances_of_other_pairs_Å": {"Co–Pt": 2.81, "Co–Mn": 3.49, "Mn–Pt": 3.49}, "lowest_mixture_of_other_formulas": [{"formula": "MnO2", "space_group": "P4_2/mnm", "share_of_atoms": 0.333, "formation_energy_eV_per_atom": -1.836, "structure_is_from": "the Materials Project"}, {"formula": "PtO2", "space_group": "Pnnm", "share_of_atoms": 0.333, "formation_energy_eV_per_atom": -0.724, "structure_is_from": "the Materials Project"}, {"formula": "Co3O4", "space_group": "Fd-3m", "share_of_atoms": 0.259, "formation_energy_eV_per_atom": -1.309, "structure_is_from": "the Materials Project"}, {"formula": "O2", "share_of_atoms": 0.074}], "energy_above_that_mixture_meV_per_atom": 134}, "structure": {"cell": {"a": 4.864, "c": 8.283}, "sites": [["Co", "2c", "1/3", "2/3", 0.25], ["Mn", "2b", 0, 0, 0], ["Pt", "2d", "2/3", "1/3", 0.25], ["O", "12i", 0.0131, 0.344, 0.123]], "relaxed_in": "r²SCAN+U (U = 2.3 eV on Co and 1.7 eV on Mn)", "before_relaxation": {"source": "a calculated one from the Alexandria database", "space_group": "P-31c", "cell": {"a": 4.993, "c": 8.623}, "sites": [["Co", "2c", "1/3", "2/3", 0.25], ["Mn", "2b", 0, 0, 0], ["Pt", "2d", "2/3", "1/3", 0.25], ["O", "12i", 0.0148, 0.3579, 0.127]]}}, "notes_on_the_results": {"notes": ["Through its 6 O, Co shares edges with 3 Pt, and corners with 6 Mn. Through its 6 O, Mn shares corners with 6 Co and 6 Pt. Through its 6 O, Pt shares edges with 3 Co, and corners with 6 Mn.", "Occupations of the d shells' natural orbitals, out of 1 for each spin, with U = 2.3 eV on Co and 1.7 eV on Mn: Co, majority 0.98, 0.97 × 2, 0.36 × 2 and minority 0.99 × 3, 0.32 × 2; Mn, majority 0.99, 0.98 × 2, 0.51 × 2 and minority 0.29 × 2, 0.15, 0.12 × 2.", "The electrons with a U may settle in several states, and this is the lowest that a search found in this cell.", "The crystal comes out as a metal with its U, which suits insulators: a U favours moments, and an order of charges or orbitals that would open a gap can be missed."]}, "run_times": {"relaxation_and_ground_state": ["The learned potential PET-OMat, first guess at the structure, which DFT may not use (18 atoms): 9 s on 4 vCPUs (AMD EPYC).", "Our DFT code, r²SCAN+U single point, 26 runs (18 atoms): from 5 s (48 k-points, spin-polarised, light settings) to 38 s (75 k-points, spin-polarised) on 4 vCPUs (AMD EPYC), summing to 7.1 min.", "Our DFT code, r²SCAN+U single point, 18 runs (spin-polarised): from 9 s (18 atoms, 196 k-points, light settings) to 76 s (18 atoms, 144 k-points, light settings) on 16 vCPUs, summing to 8.2 min.", "Our DFT code, r²SCAN+U search for the lowest filling of the orbitals, 3 runs (18 atoms, 18 k-points, spin-polarised, light settings): 7 s to 6.9 min each on 4 vCPUs (AMD EPYC), summing to 8.8 min.", "Our DFT code, r²SCAN+U relaxation, 5 runs (spin-polarised): from 25 s (18 atoms, 320 k-points, 7 steps) to 2.7 min (36 atoms, 128 k-points, 11 steps) on 16 vCPUs (AMD EPYC), summing to 7.7 min.", "Our DFT code, r²SCAN+U single point, 2 runs (18 atoms, 196 k-points, spin-polarised, light settings): 17 to 19 s each on 16 vCPUs (AMD EPYC).", "Our DFT code, r²SCAN+U single point with band energies, 2 runs (18 atoms, 600 k-points, spin-polarised): 14 s (bands at 15 k-points) and 21 s (bands at 168 k-points) on 16 vCPUs (AMD EPYC).", "Our DFT code, r²SCAN+U single point with density of states (18 atoms, 144 k-points, 1,152-point k-mesh for the density of states, spin-polarised): 14 s on 16 vCPUs (Intel Xeon).", "Our DFT code, r²SCAN+U+SOC single point with density of states (18 atoms, 144 k-points, 1,152-point k-mesh for the density of states): 49 s on 16 vCPUs (AMD EPYC).", "Together these used 5.9 vCPU-hours."]}}